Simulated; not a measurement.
{"film": "PtSi", "face": "PtSi(011)", "precursor": "Pt(CH3)2(cod)", "co_reactants": ["SiH2Cl2"], "abbreviations": {"cod": "1,5-cyclooctadiene, C8H12"}, "about": "A calculated cycle of thermal atomic layer deposition (ALD), in growth on one face of the film itself, so it says nothing of nucleation on another material. Its values are calculated, and use a measurement only where they say so. The precursor and the process may never have been tried, and volatility wasn't calculated. * marks an adsorbed species, (g) a gas and (s) a solid. Formulas show which atoms are joined, and no multiple bonds.", "caveat": "In rev-vdW-DF2's tests of this slab with Cl, CO and an adatom, a finer k-mesh than the energies' moved an energy of adsorption by up to 0.02 eV (1.4%), and more held layers by 0.11 eV (9.7%), where the percentages are of those energies' mean size.", "series": ["Thermal ALD on PtSi(011) with SiH2Cl2, in which the metal's precursor changes", "Thermal ALD on PtSi(011) from Pt(CH3)2(cod), in which the co-reactant changes", "Thermal ALD from Pt(CH3)2(cod) and SiH2Cl2, in which the film or its face changes"], "conditions": "Pt(CH3)2(cod) at 10 Pa for 2 s, then SiH2Cl2 at 100 Pa for 10 s, each followed by 5 s in vacuum.", "method": {"slab": "The slab was cut from the crystal at rev-vdW-DF2's lattice (a = 5.657, b = 3.626, c = 5.967 Å), and is 8.2 Å thick, with its lowest 50% of atoms held and Si outermost. In rev-vdW-DF2 it had the lowest surface energy of 37 endings of 9 low-index faces that aren't polar, each in its smallest cell, at chemical potentials midway between those of the film's equilibria with its two neighbouring solids.", "dft": "Plane-wave PAW DFT in our DFT code. Each adsorbed fragment and each step was calculated alone on a slab about 11 to 14 Å wide. Learned potentials proposed poses and paths, and rev-vdW-DF2 gave the structures and the adsorbates' harmonic vibrations. r²SCAN+rVV10, optB88-vdW and RPBE are single points on those. optB88-vdW is close kin to rev-vdW-DF2, so their agreement shows little. RPBE has no dispersion, and can leave a molecule unbound on those structures, which acts as a false barrier to its landing, so its kinetics means little for bulky precursors.", "network": "The steps were listed by rule: the loss of each ligand, the scissions of small fragments, chosen transfers of H and of ligands, and the ways to volatile products. A step outside that list may be faster. A metal complex or silane that any of our cycles doses is taken only in the pose in which it lands, even where a step makes it on the face. Some have a form that is lower by 0.2 to about 2 eV, so such a step can be far too slow. A larger ligand breaks down only by the one or two routes that a rough search with the learned potential PET-MAD found easiest, and takes H in one order. That choice matters: for one Ru precursor, adding other cycles' carbon fragments cut the growth 7 to 600 times, and the precursor's own deposition thousands of times.", "rates": "Harmonic transition-state theory, on the adsorbates' own modes less a saddle's lowest, with those under 50 cm⁻¹ raised to that, and ideal gases with their full entropy. There's no tunnelling, and equivalent paths count once. Diffusion and a molecule's landing in its adsorbed state are assumed to have no barrier. An atom joins or leaves a solid, with no barrier, as a bare adatom. On a flat face a lone one usually lies well above the solid, so the last ligand may leave more easily at a real step or island. A metal atom can also do so with one of the face's O, as at a kink, and in a further run with one halogen. Either can give etching, which may or may not be real. Where DFT's layers of a compound film's own elements, or of Al or Zn, gather into islands, atoms also pass straight between those and the solids, which can speed etching as well as growth, though a step's values are a lone adatom's. Other atoms first have to leave theirs.", "simulation": "Our own mean-field rate equations, with 15 sites a nm² and nothing fitted to measurements, ran from the clean face for up to 100 cycles. Residues can go on building up for thousands, so even a growth that isn't marked as still changing may later fall, or stop. By-products never return, one with a metal, Si or B but no C or H leaves no faster than its vapour pressure in that functional allows (where it isn't also a reactant, and the calculated solids and 100 Pa of O2 can make it up; RPBE's is often many powers of ten above the others', and can give false etching), and the face keeps its structure. In a cycle, residues stay on top and block the face, and a solid that their chemical potentials favour is only noted. The precursor was also run by itself, on the steps that all its cycles on this face share, and once more with its metal's carbides, nitrides, oxides and phosphides free to grow and one atomic layer of the film within reach. Any carbon of its own can also become graphite, with no barrier, in a third such run, and in no other. In those three its own O, and its N except on a nitride, are crowded as its other fragments are. No other solid has a surface of its own, so the model can miss the growth of an oxide that ends a real window. The cycles ended sooner only where they repeated exactly, or were very slow to integrate. Any others are marked as still changing if their deposit varied by over 5% plus 0.005 atoms a nm² in the last 30, unless they swing. A swing's mean can depend on the time steps. The metal and each calculated compound of the film's two elements can grow, with no barrier to nucleation or to mixing, though a bare metal atom reaches a compound only through its pure solid, and one atomic layer of the earlier film can react in each cycle, or in the whole of a reactant's run by itself. Many windows rest on that depth. Pt2Si3 is left out, as it's unstable to PtSi and Si at 300 °C in all four functionals. Si or B that nothing takes up stays adsorbed, so its dose limits itself by assumption. Bare foreign adatoms that are under 1e-20 a site name no solid, unless the face also holds islands of them, or bare carbon chains. A gas whose solids weren't calculated is assumed to have another halide's vapour pressure: PtCl2 takes PtI2's. In rev-vdW-DF2 at 300 °C, 37 pairs of one metal's like chlorides, bromides and iodides, of which at least one was under 100 Pa, differed by a mean 0.8 powers of ten (6% of the free energy of vaporisation), and Mo's and Rh's fluorides by up to 4.", "crowding": "A fragment's binding weakens as in DFT's layers of it, or of one with the same two or more atoms other than H, and steeply beyond the densest, which a small cell can make too sharp for a large ligand. Any other, and NH3, is raised by the layer's spreading pressure times its van der Waals footprint, and if it's volatile by at most its binding. Any attraction in DFT's layers is left out, unless single atoms gather into islands. A gas with a calculated vapour pressure counts as volatile above 1e-4 Pa, a sharp switch that can itself start or stop the growth. Only this cycle's own layers lend their curves, so another cycle on this face may crowd the same fragment differently. A molecule that may lie on top of the layer takes almost no room, so one that evaporates slowly can pile up past a layer. A metal complex's saddle is raised as its reactants are, and any other by the mean of its two sides. There are no hydrogen bonds between unlike species, so NH3 and H2O are hindered too much. In 5678 of our rev-vdW-DF2 calculations of a fragment or a saddle in a layer of another, made after this rule was chosen, the mean rise was 0.52 eV, and 0.80 eV by this rule, whose mean error was 0.50 eV (77% of the rises' mean size). 40% of those layers were of O, CO, Cl or F, and 75% on pure metals. A full layer can jam, since a step's products need their whole size in it, which can give a false lack of growth. Growth can be very sensitive to those sizes: making one residue 7% smaller cut one cycle's a hundredfold, and giving fragments that differ only in H their own sizes, in place of one, moved some onsets by over 200 K, in several functionals alike. The model also assumes that H crowds only H, that bare metal atoms crowd only each other, that a co-reactant's own O, N, halogen, Si, B, Al or Zn species crowd only each other (but for O beside a halide or oxide precursor), and that all the rest crowd each other. In DFT's layers those groups do crowd each other. The assumption stands in for a real layer's defects and for reactions on top of it, so the groups' amounts can add up to more than a real face holds. One further run has a single group. Where a layer was calculated in two cells, and its lone fragment binds more strongly in the wider one than in the narrower, that gain is left out, as is any smaller repulsion."}, "checks_against_measurements": ["This model missed our pass mark against published processes (70% of each outcome right, and temperatures within 50 K, better than guessing their median and 75% in order). So did an earlier version, whose cases guided its changes. It ran at its own doses, on flat faces, and is fitted to no case, but wasn't built blind to any. Growth counted, self-limited or not, at any temperature that the paper tried, unless one foreign solid stayed favoured. The figures are rev-vdW-DF2's. Its new cases are too few for a pass. Of 6 processes that grew the metal, it grew it in 3, but all of those are just old cases with one more dose. In 6 that grew an oxide or a nitride, it grew no metal, but nothing else either. For 7 precursors, its temperatures of decomposition were a mean 219 K from the published ones (42% of the absolute temperature; +162 K with its sign), or 120 K (23%; +40 K) if their carbon can become graphite, against 85 K for guessing their median. Many of the published ones are only upper bounds, and one is disputed. On the old cases, which are no test of the changes, it grew the metal in 19 of the 24 that did (RPBE in 4, and rev-vdW-DF2 in 2 if every adsorbate crowds every other), and wrongly in 3 of the 11 that didn't. It was off by 78 K (16%; +58 K) in 18 lowest reported temperatures of growth, against 47 K for guessing, and by 267 K (50%; +255 K) in 8 of decomposition, or 126 K (24%; +37 K) with graphite, against 86 K. Temperatures outside 50 to 650 °C count as those ends, and without graphite 9 of the 15 precursors didn't decompose below 650 °C. Most of the processes that grew the metal burn the ligands of Ru, Rh or Ir, and none confirms the model's growth from a chloride, or of a silicide or an aluminide.", "Against the tabulated enthalpies of 26 whole reactions of 12 precursors (halides, carbonyls and RuO₄), for each molecule of precursor, the mean absolute error was 1.57 eV (47% of the mean size) in rev-vdW-DF2, 1.59 (47%) in r²SCAN+rVV10, 1.94 (57%) in optB88-vdW and 1.76 (52%) in RPBE. Every one was too far uphill in every method, so the methods' spread doesn't show this error. VASP repeated three of them in all but RPBE, and was a further 0.05 to 0.36 eV uphill (2% to 13% of the error). In rev-vdW-DF2, 93 differences between them of over 0.3 eV (5.1 on average) were 15% off, and 95% had the right sign. So rev-vdW-DF2 missed our pass mark (0.5 eV and 15%). For 3 that burn two precursors' ligands, the mean absolute error was 5.53 eV (8.9% of the mean size) in rev-vdW-DF2, 4.46 (7.1%) in r²SCAN+rVV10, 5.67 (9.1%) in optB88-vdW and 4.88 (7.8%) in RPBE. So rev-vdW-DF2 missed our pass mark (the same).", "Against 15 barriers of small molecules on Ru, Rh, Ir and NiAl, derived from measurements (three are those of functionals that match molecular beams, one of them RPBE), the mean absolute error was 0.41 eV (46% of the mean size) in rev-vdW-DF2, 0.50 (55%) in r²SCAN+rVV10, 0.35 (39%) in optB88-vdW and 0.16 (18%) in RPBE. On average rev-vdW-DF2 put the 7 from the gas 0.56 eV (77%) too low, the 5 splittings on the surface 0.29 eV (31%) too low and the 3 recombinations 0.28 eV (22%) too high. In rev-vdW-DF2, 29 differences between them of over 0.2 eV (0.87 on average) were 58% off, and 86% had the right sign. So rev-vdW-DF2 missed our pass mark (0.2 eV and 25%, with differences under 50% off and 85% right in sign). RPBE met it. Trends between faces are barely tested. No measured case had a halogen, a precursor or a large ligand, or was on Mo or a silicide.", "Against 9 binding energies of H, O and small molecules on Ru, Rh and Ir, derived from measurements, the mean absolute error was 0.33 eV (29% of the mean size) in rev-vdW-DF2, 0.49 (43%) in r²SCAN+rVV10, 0.33 (29%) in optB88-vdW and 0.29 (25%) in RPBE. In rev-vdW-DF2, all of them were too strong. RPBE's error is mostly that of NH₃ and two alkanes, which it binds too weakly or not at all. In rev-vdW-DF2, 7 differences between them of over 0.2 eV (0.61 on average) were 25% off, and 100% had the right sign. So rev-vdW-DF2 missed our pass mark (0.2 eV and 25%, with differences under 50% off and 85% right in sign). Trends between faces are barely tested. No measured case had a halogen, a precursor or a large ligand, or was on Mo or a compound."], "this_network": {"fragments": 78, "steps": {"with a saddle": 103, "with no saddle on their lowest proposed path": 3, "with an estimated top": 1, "dropped, since a fragment of theirs falls apart by itself": 1}, "layers": 13}, "how_steps_are_given": "Each functional's list is the reaction energy and the barrier (electronic, in eV), and log10 of the rate constant per second at 200, 300 and 400 °C. All are for the bare face, and count from reactants that lie apart, so crowding changes them. A rate is the constant times each reactant's coverage, and a landing's is for one site at its dose's pressure. The bonds and the prefactor are rev-vdW-DF2's, and the prefactor goes with the electronic barrier at 300 °C. The lists of fastest steps rank only scissions, chosen transfers and desorption, and not additions or most other reverse steps, which may be faster.", "cycle": {"simulation": "rev-vdW-DF2's at 550 °C", "outcome": "self-limited growth, with solid C favoured", "its mean cycle's balance for each Pt atom, to two figures, without traces but with side reactions, which an endless supply of gas can make huge": "Pt(CH3)2(cod)(g) + 88 SiH2Cl2(g) → 0.97 PtSi(s) + 0.51 CH2CHCCH(g) + 87 SiCl2(g) + 0.36 C2H4(g) + 3 C2H2(g) + 90 H2(g) + 1.3 CH3(g) + 2 HCl(g)", "route": "One closed route along that cycle's net flows, for one unit of PtSi. Others run beside it, so its net reaction needn't be the balance.", "net": {"reaction": "Pt(CH3)2(cod)(g) + 2 SiH2Cl2(g) → PtSi(s) + CH2CHCCH(g) + SiCl2(g) + 2 C2H2(g) + 3 H2(g) + 2 CH3(g) + 2 HCl(g)", "electronic energy, and free energy at 200, 300 and 400 °C with each gas at 1 bar, in eV": {"rev-vdW-DF2": [12.39, 5.41, 4.17, 2.93], "r²SCAN+rVV10": [12.97, 5.99, 4.75, 3.51], "optB88-vdW": [12.29, 5.31, 4.08, 2.84], "RPBE": [11.16, 4.18, 2.95, 1.7]}, "agreement": "The functionals agree on the sign at 300 °C, where they differ by up to 1.80 eV, or 45% of its mean size.", "by_other_methods": {"about": "Enthalpy at 298 K, partly from measurement. The gases and the solid's free atoms are in each method, in Gaussians, with rev-vdW-DF2's vibrations. The atoms condense by their elements' measured enthalpies of sublimation (CRC Handbook, 2000), and a compound forms from its elements in rev-vdW-DF2. It has no spin–orbit coupling, whose lowering of a heavy atom would put deposition further downhill. No rate or simulation uses it. Against the tabulated enthalpies of 12 reductions of gaseous halides and oxides by H₂, the mean absolute error was 0.46 eV (20% of the mean size) in ωB97M-V, 0.55 (23%) in ωB97M(2) and 0.35 (15%) in CCSD(T). So ωB97M-V missed our pass mark (0.5 eV and 15%). On the 26 reactions by which the slabs' methods were checked, the mean absolute error was 0.72 eV (21% of the mean size) in ωB97M-V, 0.85 (25%) in ωB97M(2) and 0.32 (9.4%) in CCSD(T). On the 3 that burn ligands, the mean absolute error was 1.68 eV (2.7% of the mean size) in ωB97M-V, 1.68 (2.7%) in ωB97M(2) and 0.32 (2.1%) in CCSD(T) (on the 1 that gave a value). No scored case had Rh or Ir.", "enthalpy_at_25_°C_eV": {"CCSD(T)": 10.97, "ωB97M-V": 11.0, "ωB97M(2)": 11.48}}}, "doses": [{"dose": "Pt(CH3)2(cod)", "sum": "Pt(CH3)2(cod)(g) + Si* → PtSi(s) + CH2CCHCHCHCHCC* + 3 H2(g) + 2 CH3(g)", "steps": [{"step": "Pt(CH3)2(cod)(g) → Pt(CH3)2(cod)*", "rev-vdW-DF2": [-2.03, 0.0, 3.6, 3.6, 3.6], "r²SCAN+rVV10": [-2.5, 0.0, 3.6, 3.6, 3.6], "optB88-vdW": [-2.13, 0.0, 3.6, 3.6, 3.6], "RPBE": [-0.22, 0.0, -0.1, -0.3, -0.5]}, {"step": "Pt(CH3)2(cod)* → Pt(CH3)(cod)* + CH3*, with no saddle by assumption", "note": "Many starts of Pt(CH3)2(cod)* fell apart as they relaxed on the learned potential PET-MAD, so the simulation lets it split and rejoin with no saddle, beside any path that has one. DFT didn't test that.", "reaction_energy_eV": {"rev-vdW-DF2": -1.43, "r²SCAN+rVV10": -1.63, "optB88-vdW": -1.37, "RPBE": -1.61}}, {"step": "Pt(CH3)(cod)* → Pt(cod)* + CH3*", "rev-vdW-DF2": [-1.39, 0.36, 8.8, 9.4, 9.8], "r²SCAN+rVV10": [-1.54, 0.34, 8.9, 9.5, 9.9], "optB88-vdW": [-1.31, 0.41, 8.2, 9.0, 9.5], "RPBE": [-1.76, 0.41, 8.2, 8.9, 9.4], "bonds_at_the_saddle": "Pt–C 2.40 Å", "log10_prefactor": 12.5}, {"step": "Pt(cod)* → Pt(cyclo[CH2CH2CHCHCH2CHCHCH])* + H*", "rev-vdW-DF2": [-0.63, 1.13, 2.1, 3.9, 5.1], "r²SCAN+rVV10": [-0.8, 1.22, 1.1, 3.0, 4.4], "optB88-vdW": [-0.61, 1.12, 2.2, 3.9, 5.2], "RPBE": [-0.06, 1.61, -3.0, -0.3, 1.6], "bonds_at_the_saddle": "C–H 1.59 Å", "log10_prefactor": 13.8}, {"step": "Pt(cyclo[CH2CH2CHCHCH2CHCHCH])* → Pt* + cyclo[CH2CH2CHCHCH2CHCHCH]*", "note": "Its lowest proposed path only rose, with no saddle, so the barrier is a lower bound for that path.", "rev-vdW-DF2": [0.73, 1.35, 0.6, 2.9, 4.6], "r²SCAN+rVV10": [0.76, 1.38, 0.2, 2.6, 4.3], "optB88-vdW": [0.65, 1.27, 1.4, 3.6, 5.1], "RPBE": [0.81, 1.11, 3.1, 5.0, 6.3], "log10_prefactor": 14.7}, {"step": "cyclo[CH2CH2CHCHCH2CHCHCH]* → cyclo[CH2CHCHCHCH2CHCHCH]* + H*", "rev-vdW-DF2": [-0.27, 0.88, 6.3, 7.7, 8.7], "r²SCAN+rVV10": [-0.4, 0.92, 5.9, 7.4, 8.4], "optB88-vdW": [-0.31, 0.89, 6.2, 7.6, 8.6], "RPBE": [-0.41, 0.8, 7.2, 8.5, 9.4], "bonds_at_the_saddle": "C–H 1.44 Å", "log10_prefactor": 15.5}, {"step": "cyclo[CH2CHCHCHCH2CHCHCH]* → cyclo[CH2CHCHCHCHCHCHCH]* + H*", "rev-vdW-DF2": [0.1, 0.84, 5.3, 6.6, 7.5], "r²SCAN+rVV10": [0.05, 0.85, 5.2, 6.5, 7.4], "optB88-vdW": [0.13, 0.85, 5.2, 6.5, 7.4], "RPBE": [0.16, 0.74, 6.3, 7.4, 8.2], "bonds_at_the_saddle": "C–H 1.49 Å", "log10_prefactor": 14.0}, {"step": "cyclo[CH2CHCHCHCHCHCHCH]* → cyclo[CCH2CHCHCHCHCHCH]* + H*", "rev-vdW-DF2": [-0.25, 1.1, 3.6, 5.4, 6.7], "r²SCAN+rVV10": [-0.38, 1.17, 2.9, 4.8, 6.2], "optB88-vdW": [-0.32, 1.11, 3.5, 5.3, 6.6], "RPBE": [-0.68, 0.7, 7.9, 8.9, 9.7], "bonds_at_the_saddle": "C–H 1.50 Å", "log10_prefactor": 15.1}, {"step": "cyclo[CCH2CHCHCHCHCHCH]* → cyclo[CCH2CCHCHCHCHCH]* + H*", "rev-vdW-DF2": [0.36, 1.55, -1.9, 0.7, 2.6], "r²SCAN+rVV10": [0.29, 1.66, -3.1, -0.3, 1.7], "optB88-vdW": [0.35, 1.61, -2.6, 0.2, 2.1], "RPBE": [0.27, 1.51, -1.5, 1.0, 2.8], "bonds_at_the_saddle": "C–H 1.76 Å", "log10_prefactor": 14.3}, {"step": "cyclo[CCH2CCHCHCHCHCH]* → cyclo[CCCH2CCHCHCHCH]* + H*", "rev-vdW-DF2": [0.42, 1.26, 1.2, 3.3, 4.7], "r²SCAN+rVV10": [0.32, 1.27, 1.0, 3.1, 4.6], "optB88-vdW": [0.46, 1.28, 1.0, 3.1, 4.6], "RPBE": [0.84, 1.5, -1.4, 1.1, 2.9], "bonds_at_the_saddle": "C–H 1.70 Å", "log10_prefactor": 14.3}, {"step": "cyclo[CCCH2CCHCHCHCH]* → CH2CCHCHCHCHCC*", "rev-vdW-DF2": [-0.33, 0.55, 8.6, 9.6, 10.3], "r²SCAN+rVV10": [-0.47, 0.56, 8.5, 9.5, 10.3], "optB88-vdW": [-0.41, 0.45, 9.6, 10.5, 11.1], "RPBE": [-0.84, 0.04, 13.0, 13.1, 13.1], "bonds_at_the_saddle": "C–C 2.19 Å", "log10_prefactor": 14.4}, {"step": "CH3* → CH3(g)", "times": "2", "rev-vdW-DF2": [3.03, 3.03, -14.7, -9.3, -5.6], "r²SCAN+rVV10": [3.08, 3.08, -15.2, -9.8, -6.0], "optB88-vdW": [2.99, 2.99, -14.3, -9.0, -5.3], "RPBE": [2.65, 2.65, -10.7, -6.0, -2.8], "log10_prefactor": 17.3}, {"step": "2 H* → H2*", "times": "3", "rev-vdW-DF2": [1.23, 1.66, -3.5, -0.6, 1.4], "r²SCAN+rVV10": [1.59, 1.9, -6.1, -2.7, -0.3], "optB88-vdW": [1.2, 1.7, -4.0, -1.0, 1.1], "RPBE": [1.2, 1.7, -3.9, -0.9, 1.2], "bonds_at_the_saddle": "H–H 0.98 Å", "log10_prefactor": 14.0}, {"step": "H2* → H2(g)", "times": "3", "rev-vdW-DF2": [0.05, 0.05, 11.8, 11.7, 11.6], "r²SCAN+rVV10": [0.05, 0.05, 11.8, 11.8, 11.7], "optB88-vdW": [0.07, 0.07, 11.6, 11.5, 11.5], "RPBE": [-0.01, 0.0, 12.4, 12.3, 12.1], "log10_prefactor": 12.2}, {"step": "Pt* → Pt(s)", "reaction_energy_eV": {"rev-vdW-DF2": -0.51, "r²SCAN+rVV10": -0.51, "optB88-vdW": -0.49, "RPBE": -0.42}}, {"step": "Pt(s) + Si* → PtSi(s)", "reaction_energy_eV": {"rev-vdW-DF2": -1.54, "r²SCAN+rVV10": -1.6, "optB88-vdW": -1.52, "RPBE": -1.53}}]}, {"dose": "SiH2Cl2", "sum": "CH2CCHCHCHCHCC* + 2 SiH2Cl2(g) → CH2CHCCH(g) + SiCl2(g) + 2 C2H2(g) + 2 HCl(g) + Si*", "steps": [{"step": "CH2CCHCHCHCHCC* → CH2CCHCH* + CHCHCC*", "rev-vdW-DF2": [-0.12, 2.01, -8.5, -4.9, -2.4], "r²SCAN+rVV10": [-0.32, 2.06, -9.0, -5.3, -2.7], "optB88-vdW": [-0.15, 2.09, -9.4, -5.6, -2.9], "RPBE": [-0.18, 2.44, -13.1, -8.7, -5.6], "bonds_at_the_saddle": "C–C 2.08 Å", "log10_prefactor": 12.8}, {"step": "SiH2Cl2(g) → SiH2Cl2*", "times": "2", "rev-vdW-DF2": [-0.36, 0.0, 4.9, 4.9, 4.8], "r²SCAN+rVV10": [-0.4, 0.0, 4.9, 4.9, 4.8], "optB88-vdW": [-0.46, 0.0, 4.9, 4.9, 4.8], "RPBE": [0.22, 0.22, -0.7, 0.0, 0.5]}, {"step": "CH2CCHCH* → CH2CCHC* + H*", "rev-vdW-DF2": [1.14, 2.3, -10.0, -5.9, -3.1], "r²SCAN+rVV10": [1.11, 2.42, -11.3, -7.0, -4.0], "optB88-vdW": [1.2, 2.39, -11.0, -6.8, -3.8], "RPBE": [1.23, 2.48, -11.9, -7.5, -4.4], "bonds_at_the_saddle": "C–H 1.74 Å", "log10_prefactor": 14.3}, {"step": "CH2CCHC* → CH2C* + CHC*", "rev-vdW-DF2": [0.94, 1.81, -3.8, -0.5, 1.8], "r²SCAN+rVV10": [0.91, 1.85, -4.3, -0.9, 1.4], "optB88-vdW": [0.8, 1.68, -2.4, 0.6, 2.7], "RPBE": [0.66, 1.68, -2.4, 0.6, 2.7], "bonds_at_the_saddle": "C–C 2.40 Å", "log10_prefactor": 15.3}, {"step": "SiH2Cl2* → SiHCl2* + H*", "times": "2", "rev-vdW-DF2": [-1.32, 0.33, 9.2, 9.7, 10.1], "r²SCAN+rVV10": [-1.6, 0.31, 9.5, 9.9, 10.2], "optB88-vdW": [-1.26, 0.4, 8.5, 9.1, 9.5], "RPBE": [-1.31, 0.34, 9.1, 9.6, 10.0], "bonds_at_the_saddle": "Si–H 1.62 Å", "log10_prefactor": 12.6}, {"step": "SiHCl2* → SiHCl* + Cl*", "times": "2", "note": "Its lowest proposed path had no saddle. Any further barrier is the height of a pose on that path over the lowest one.", "rev-vdW-DF2": [-0.33, 0.27, 10.1, 10.7, 11.1], "r²SCAN+rVV10": [-0.33, 0.37, 9.1, 9.9, 10.4], "optB88-vdW": [-0.28, 0.34, 9.4, 10.1, 10.6], "RPBE": [-0.2, 0.57, 7.0, 8.1, 8.9], "log10_prefactor": 13.1}, {"step": "SiHCl* → SiCl* + H*", "times": "2", "rev-vdW-DF2": [-0.47, 0.46, 8.9, 9.7, 10.3], "r²SCAN+rVV10": [-0.59, 0.41, 9.5, 10.2, 10.7], "optB88-vdW": [-0.42, 0.52, 8.3, 9.2, 9.8], "RPBE": [-0.47, 0.47, 8.9, 9.7, 10.2], "bonds_at_the_saddle": "Si–H 1.96 Å", "log10_prefactor": 13.8}, {"step": "CH2C* → CHC* + H*", "rev-vdW-DF2": [-0.18, 0.81, 6.2, 7.4, 8.3], "r²SCAN+rVV10": [-0.32, 0.79, 6.5, 7.7, 8.5], "optB88-vdW": [-0.2, 0.86, 5.7, 7.1, 8.0], "RPBE": [-0.2, 0.88, 5.5, 6.9, 7.8], "bonds_at_the_saddle": "C–H 1.35 Å", "log10_prefactor": 14.6}, {"step": "CHCHCC* + H* → CH2CHCC*", "rev-vdW-DF2": [0.29, 1.37, -1.0, 1.4, 3.1], "r²SCAN+rVV10": [0.39, 1.54, -2.8, -0.1, 1.9], "optB88-vdW": [0.32, 1.46, -1.9, 0.7, 2.5], "RPBE": [0.53, 1.49, -2.2, 0.4, 2.3], "bonds_at_the_saddle": "C–H 1.56 Å", "log10_prefactor": 13.5}, {"step": "CH2CHCC* + H* → CH2CHCCH*", "rev-vdW-DF2": [-0.69, 1.31, 0.3, 2.7, 4.3], "r²SCAN+rVV10": [-0.58, 1.53, -2.0, 0.8, 2.7], "optB88-vdW": [-0.68, 1.38, -0.4, 2.1, 3.8], "RPBE": [-0.86, 1.32, 0.2, 2.5, 4.2], "bonds_at_the_saddle": "C–H 1.61 Å", "log10_prefactor": 14.2}, {"step": "CH2CHCCH* → CH2CHCCH(g)", "rev-vdW-DF2": [2.86, 2.86, -11.1, -5.9, -2.3], "r²SCAN+rVV10": [3.32, 3.32, -16.0, -9.9, -5.7], "optB88-vdW": [2.84, 2.84, -10.8, -5.7, -2.1], "RPBE": [2.11, 2.11, -3.1, 0.7, 3.3], "log10_prefactor": 19.3}, {"step": "SiCl* → Cl* + Si*", "rev-vdW-DF2": [-0.25, 0.35, 8.9, 9.5, 10.0], "r²SCAN+rVV10": [-0.47, 0.43, 8.0, 8.8, 9.3], "optB88-vdW": [-0.22, 0.36, 8.8, 9.4, 9.9], "RPBE": [-0.34, 0.45, 7.8, 8.6, 9.2], "bonds_at_the_saddle": "Si–Cl 2.35 Å", "log10_prefactor": 12.6}, {"step": "SiCl* + Cl* → SiCl2*", "rev-vdW-DF2": [0.47, 0.84, 3.8, 5.4, 6.5], "r²SCAN+rVV10": [0.6, 0.95, 2.7, 4.4, 5.6], "optB88-vdW": [0.43, 0.85, 3.8, 5.3, 6.4], "RPBE": [0.52, 0.99, 2.2, 4.0, 5.3], "bonds_at_the_saddle": "Si–Cl 3.04 Å", "log10_prefactor": 12.8}, {"step": "SiCl2* → SiCl2(g)", "rev-vdW-DF2": [2.11, 2.11, -4.5, -0.8, 1.8], "r²SCAN+rVV10": [2.44, 2.44, -7.9, -3.6, -0.6], "optB88-vdW": [2.11, 2.11, -4.5, -0.8, 1.8], "RPBE": [1.39, 1.39, 3.2, 5.6, 7.2], "log10_prefactor": 17.8}, {"step": "CHC* + H* → C2H2*", "times": "2", "rev-vdW-DF2": [-0.66, 1.56, -2.9, -0.1, 1.8], "r²SCAN+rVV10": [-0.61, 1.77, -5.2, -2.0, 0.2], "optB88-vdW": [-0.59, 1.62, -3.5, -0.7, 1.3], "RPBE": [-0.55, 1.6, -3.3, -0.5, 1.5], "bonds_at_the_saddle": "C–H 1.37 Å", "log10_prefactor": 13.5}, {"step": "C2H2* → C2H2(g)", "times": "2", "rev-vdW-DF2": [2.28, 2.28, -6.7, -2.6, 0.3], "r²SCAN+rVV10": [2.59, 2.59, -10.0, -5.3, -2.1], "optB88-vdW": [2.25, 2.25, -6.4, -2.3, 0.5], "RPBE": [1.87, 1.87, -2.3, 1.0, 3.3], "log10_prefactor": 17.5}, {"step": "Cl* + H* → HCl*", "times": "2", "rev-vdW-DF2": [1.94, 2.08, -8.4, -4.6, -2.0], "r²SCAN+rVV10": [2.29, 2.4, -11.8, -7.4, -4.4], "optB88-vdW": [1.94, 2.12, -8.8, -5.0, -2.3], "RPBE": [1.93, 2.08, -8.4, -4.6, -2.0], "bonds_at_the_saddle": "Cl–H 1.43 Å", "log10_prefactor": 13.7}, {"step": "HCl* → HCl(g)", "times": "2", "rev-vdW-DF2": [0.24, 0.24, 11.8, 12.1, 12.3], "r²SCAN+rVV10": [0.26, 0.26, 11.6, 11.9, 12.1], "optB88-vdW": [0.28, 0.28, 11.3, 11.7, 12.0], "RPBE": [-0.05, 0.0, 13.0, 13.1, 13.1], "log10_prefactor": 14.2}]}]}, "competing_reactions": {"fastest_steps_of_each_reactant_and_ligand": {"Pt(CH3)2(cod)*": [{"step": "Pt(CH3)2(cod)* → Pt(CH3)(cod)* + CH3*, with no saddle by assumption", "values": "as above"}, {"step": "Pt(CH3)2(cod)* → Pt(CH3)(cod)* + CH3*", "note": "Its top is the highest of several saddles.", "rev-vdW-DF2": [-1.43, 0.39, 8.5, 9.2, 9.7], "r²SCAN+rVV10": [-1.63, 0.42, 8.1, 8.9, 9.5], "optB88-vdW": [-1.37, 0.44, 8.0, 8.8, 9.4], "RPBE": [-1.61, 0.42, 8.2, 8.9, 9.5], "bonds_at_the_saddle": "Pt–C 2.29 Å", "log10_prefactor": 12.7}, {"step": "Pt(CH3)2(cod)* → Pt(CH3)2* + cod*", "note": "Its top is the highest of several saddles.", "rev-vdW-DF2": [-0.9, 3.6, 5.5, 6.8], "r²SCAN+rVV10": [-1.0, 1.13, 2.4, 4.5, 6.0], "optB88-vdW": [-0.87, 1.02, 3.4, 5.4, 6.7], "RPBE": [-1.72, 7.3, 8.5, 9.4], "bonds_at_the_saddle": "Pt–C 2.30 Å", "log10_prefactor": 14.4}, {"step": "Pt(CH3)2(cod)* → Pt(CH3)2(cod)(g)", "rev-vdW-DF2": [2.03, 2.03, -2.5, 1.2, 3.7], "r²SCAN+rVV10": [2.5, 2.5, -7.5, -3.0, 0.2], "optB88-vdW": [2.13, 2.13, -3.6, 0.3, 2.9], "RPBE": [0.22, 0.22, 13.0, 13.1, 13.1], "log10_prefactor": 19.0}], "SiH2Cl2*": [{"step": "SiH2Cl2* → SiH2Cl2(g)", "rev-vdW-DF2": [0.36, 0.36, 12.4, 12.9, 13.1], "r²SCAN+rVV10": [0.4, 0.4, 11.9, 12.5, 12.8], "optB88-vdW": [0.46, 0.46, 11.3, 12.0, 12.4], "RPBE": [-0.22, 0.0, 13.0, 13.1, 13.1], "log10_prefactor": 16.0}, {"step": "SiH2Cl2* → SiHCl2* + H*", "values": "as above"}, {"step": "SiH2Cl2* → SiH2Cl* + Cl*", "rev-vdW-DF2": [-1.33, 0.43, 7.9, 8.7, 9.2], "r²SCAN+rVV10": [-1.58, 0.42, 8.1, 8.8, 9.3], "optB88-vdW": [-1.27, 0.52, 6.9, 7.8, 8.5], "RPBE": [-1.34, 5.4, 6.6, 7.4], "bonds_at_the_saddle": "Cl–Si 2.43 Å", "log10_prefactor": 12.4}], "CH3*": [{"step": "CH3* → CH2* + H*", "rev-vdW-DF2": [0.87, 1.88, -6.5, -3.2, -0.9], "r²SCAN+rVV10": [0.83, 2.0, -7.8, -4.3, -1.8], "optB88-vdW": [0.9, 1.95, -7.2, -3.8, -1.4], "RPBE": [1.0, 2.07, -8.6, -4.9, -2.3], "bonds_at_the_saddle": "C–H 1.79 Å", "log10_prefactor": 13.3}, {"step": "CH3* → CH3(g)", "values": "as above"}], "cod*": [{"step": "cod* → cyclo[CH2CH2CHCHCH2CHCHCH]* + H*", "rev-vdW-DF2": [-0.43, 1.09, 2.1, 3.9, 5.1], "r²SCAN+rVV10": [-0.61, 1.1, 2.0, 3.8, 5.1], "optB88-vdW": [-0.38, 1.22, 0.8, 2.8, 4.2], "RPBE": [0.26, 1.78, -5.1, -2.1, 0.0], "bonds_at_the_saddle": "C–H 1.44 Å", "log10_prefactor": 13.5}, {"step": "cod* → cod(g)", "rev-vdW-DF2": [1.95, 1.95, -1.8, 1.7, 4.1], "r²SCAN+rVV10": [2.31, 2.31, -5.6, -1.4, 1.4], "optB88-vdW": [1.98, 1.98, -2.1, 1.5, 3.9], "RPBE": [1.0, 1.0, 8.3, 10.0, 11.2], "log10_prefactor": 18.8}]}, "the_precursor_alone": {"about": "One dose and purge of the precursor on the clean face at 400 °C, in rev-vdW-DF2's simulation.", "gases_given_off_less_taken_up_per_nm2": {"H2(g)": 9.1, "CH3(g)": 4.0, "Pt(CH3)2(cod)(g)": -2.8, "C2H4(g)": 0.79, "CH4(g)": 0.012}, "left_on_each_nm2": {"CH2CCHCHCHCHCC*": 2.8}, "one_of_its_routes": "PtSi(s) + Pt(CH3)2(cod)(g) → Pt2Si(s) + CH2CCHCHCHCHCC* + 3 H2(g) + 2 CH3(g)", "steps": [{"step": "Pt(CH3)2(cod)(g) → Pt(CH3)2(cod)*", "values": "as above"}, {"step": "Pt(CH3)2(cod)* → Pt(CH3)(cod)* + CH3*, with no saddle by assumption", "values": "as above"}, {"step": "Pt(CH3)(cod)* → Pt(cod)* + CH3*", "values": "as above"}, {"step": "Pt(cod)* → Pt(cyclo[CH2CH2CHCHCH2CHCHCH])* + H*", "values": "as above"}, {"step": "Pt(cyclo[CH2CH2CHCHCH2CHCHCH])* → Pt* + cyclo[CH2CH2CHCHCH2CHCHCH]*", "values": "as above"}, {"step": "cyclo[CH2CH2CHCHCH2CHCHCH]* → cyclo[CH2CHCHCHCH2CHCHCH]* + H*", "values": "as above"}, {"step": "cyclo[CH2CHCHCHCH2CHCHCH]* → cyclo[CH2CHCHCHCHCHCHCH]* + H*", "values": "as above"}, {"step": "cyclo[CH2CHCHCHCHCHCHCH]* → cyclo[CCH2CHCHCHCHCHCH]* + H*", "values": "as above"}, {"step": "cyclo[CCH2CHCHCHCHCHCH]* → cyclo[CCH2CCHCHCHCHCH]* + H*", "values": "as above"}, {"step": "cyclo[CCH2CCHCHCHCHCH]* → cyclo[CCCH2CCHCHCHCH]* + H*", "values": "as above"}, {"step": "cyclo[CCCH2CCHCHCHCH]* → CH2CCHCHCHCHCC*", "values": "as above"}, {"step": "CH3* → CH3(g)", "times": "2", "values": "as above"}, {"step": "2 H* → H2*", "times": "3", "values": "as above"}, {"step": "H2* → H2(g)", "times": "3", "values": "as above"}, {"step": "Pt* → Pt(s)", "values": "as above"}, {"step": "2 PtSi(s) → Pt2Si(s) + Si*", "reaction_energy_eV": {"rev-vdW-DF2": 0.81, "r²SCAN+rVV10": 0.72, "optB88-vdW": 0.77, "RPBE": 0.7}}, {"step": "Pt(s) + Si* → PtSi(s)", "values": "as above"}]}, "by_thermodynamics": {"about": "Each reactant's most favourable overall reaction by itself or with the film, whatever its rate, among the calculated solids and this network's gases, by rev-vdW-DF2's free energy at 300 °C.", "Pt(CH3)2(cod)": {"reaction": "PtSi(s) + Pt(CH3)2(cod)(g) → Pt2Si(s) + 11/2 C(s) + 9/2 CH4(g)", "electronic energy, and free energy at 200, 300 and 400 °C with each gas at 1 bar, in eV": {"rev-vdW-DF2": [-5.23, -7.67, -8.12, -8.56], "r²SCAN+rVV10": [-5.54, -7.97, -8.42, -8.86], "optB88-vdW": [-5.32, -7.75, -8.21, -8.64], "RPBE": [-5.04, -7.47, -7.92, -8.36]}, "agreement": "The functionals agree on the sign at 300 °C, where they differ by up to 0.50 eV, or 6% of its mean size."}, "SiH2Cl2": {"reaction": "SiH2Cl2(g) → 1/2 Si(s) + 1/2 SiCl4(g) + H2(g)", "electronic energy, and free energy at 200, 300 and 400 °C with each gas at 1 bar, in eV": {"rev-vdW-DF2": [-0.11, -0.29, -0.31, -0.35], "r²SCAN+rVV10": [-0.09, -0.27, -0.3, -0.33], "optB88-vdW": [-0.08, -0.26, -0.29, -0.32], "RPBE": [0.05, -0.13, -0.16, -0.19]}, "agreement": "The functionals agree on the sign at 300 °C, where they differ by up to 0.15 eV, or 57% of its mean size."}}, "decomposition_in_the_gas": {"method": "Single points in Gaussian bases in our DFT code, on PBE0-D3(BJ) structures, for the single steps that a search with the learned potential OrbMol-v2 found likeliest. Saddles have transition-state theory's rates, and bonds that break without one a ceiling, from rejoining at every collision. The rates are for 10 Pa of the vapour in 100 Pa of N2, and are forward ones alone, so less is lost where the products rejoin. Surfaces, chains and routes of several steps aren't counted, and can be far faster. Against 5 measured rates of silanes' and aluminium alkyls' eliminations at high pressure, the rates were off by a mean factor of 18.1 in ωB97M-V, 19.8 in PBE0-D3(BJ) and 86.0 in r²SCAN-D4. As free-energy barriers, in ωB97M-V, 8 differences between them of over 0.2 eV (0.68 on average) were 29% off, and 100% had the right sign. So ωB97M-V missed our pass mark (tenfold, with differences under 50% off and 85% right in sign). No transition metal's rate was checked, nor the slowing at low pressure. These rates aren't in the simulation.", "Pt(CH3)2(cod)": {"fastest_at_400_°C": "Pt(CH3)2(cod) → Pt(CH3)2 + cod", "doubts": ["The total lacks Pt(CH3)2(cod) → Pt(cod) + C2H6, which has no rate but may be faster.", "A cyclic diene can pass its hydrogens to the metal and on to another ligand, or lose them as H2, in several steps, which the total lacks."], "log10 of a ceiling on the calculated channels' forward rate per second at 200, 300 and 400 °C": {"ωB97M-V": [-5.3, -0.9, 2.2], "PBE0-D3(BJ)": [-5.6, -1.1, 2.0], "r²SCAN-D4": [-6.0, -1.4, 1.7], "ωB97M(2)": [-8.2, -3.2, 0.2], "CCSD(T)": [-5.4, -0.9, 2.2]}}, "SiH2Cl2": {"fastest_at_400_°C": "SiH2Cl2 → SiHCl + HCl", "log10 of the calculated channels' forward rate per second at 200, 300 and 400 °C": {"ωB97M-V": [-18.9, -13.3, -9.4], "PBE0-D3(BJ)": [-17.4, -12.1, -8.4], "r²SCAN-D4": [-18.2, -12.7, -8.9], "ωB97M(2)": [-19.7, -14.0, -10.0], "CCSD(T)": [-19.3, -13.6, -9.7]}}}}, "simulated_growth": {"about": "Simulated every 25 °C. Growth is the metal's atoms a nm² in the last cycle, and counts from 0.15. It's unlimited, as in chemical vapour deposition, if it's over 30 or if a dose of the precursor by itself still deposits over a quarter as much after 200 to 1,900 s of it, on the shared steps, which lack any traps or routes that this cycle's add. That deposit may then still be changing, by tenfold or more. What one reactant deposits otherwise is named at about that share, and etching is a net loss of the metal. Such rates assume an endless supply of gas. Self-limited growth needn't be saturated, since the cycle may clear the residues that stop a reactant by itself. A window is where growth is self-limited, the metal's share of the deposit is within 9 at.% of the film's, the precursor doesn't go on depositing with its residues, and no foreign solid is named. One is named only if it's favoured at the end of every dose (in unlimited growth, of the precursor's), among the elements and the incomplete set of compounds, nearly all binary, that were calculated. The face also has to hold over one atom a nm² of each of its foreign elements, even if only in whole ligands, so a solid may be favoured within a window too. Of several, the one that gains most for each of its atoms is named, though another may be more stable. Where the cycles swing, and no solid passes that test in all of them, one that passes it in over half of them is named. All four functionals put every checked deposition from a halide, a carbonyl or RuO4 too far uphill, by about half of its enthalpy's mean size, so a lack of growth, or etching, may be false even where they agree.", "doubt": "Any metal from the precursor by itself grows at this compound face's rates, though it would soon cover the face, so such growth may be false. The precursor's carbon has no sink in the model's main runs, so any that stays shuts the face, and limits the growth by assumption. A lack of deposition by the precursor alone, or a window's upper end, is therefore no sign that it's stable. In the other limit, if its carbon can also become graphite with no barrier, which may be too easy, the precursor alone first goes on depositing at 550 °C in rev-vdW-DF2. Only bare C atoms and chains become graphite, so any other fragments can jam the face, and delay that by over 100 K. Near or below the simulated amounts of Si*, DFT's layers rebuild the face or react, so their saturation is unsure, and a real face may go on reacting.", "rev-vdW-DF2": {"outcomes": {"50 to 200 °C": "no growth of PtSi", "225 to 450 °C": "no growth of PtSi, with solid C favoured", "475 °C": "no growth of PtSi, with solid SiC favoured", "500 to 525 °C": "no growth of PtSi, with solid C favoured", "550 °C": "self-limited growth, with solid C favoured", "575 °C": "self-limited growth, with solid SiC favoured", "600 to 650 °C": "self-limited growth"}, "°C": [100, 150, 200, 250, 300, 350, 400], "Pt in a cycle": [0, 0, 0, 0, 0, 0, 0], "Si in a cycle": [0, 0, 0, 0, 0, 0, 0], "Pt from the precursor alone, with no sink for its carbon": [0.0066, 0, 0, 0.012, 0, 0, 0], "Pt from the precursor alone, if its residues can form solids, and its carbon graphite, with no barrier": [0.0066, 0, 0, 0.012, 0, 0, 0], "still_changing_in_the_last_cycle": "100 and 250 °C", "where_the_layer_swings_from_cycle_to_cycle_so_that_the_last_ones'_mean_is_given": "550 to 575 °C", "C left in broken ligands by its first dose": [8.1, 10, 11, 11, 11, 17, 22], "at_400_°C_where_the_cycles_give_no_growth": {"left_on_each_nm2": {"Cl*": 4.0, "CH2CCHCHCHCHCC*": 2.7, "Si*": 2.2, "CH2CCHCH*": 0.13}, "most_limiting_step": "CH2CHCC* + H* → CH2CHCCH*, in the dose and purge of SiH2Cl2. Its barrier on the bare face is 1.31 eV. Made ten times faster both ways, it raises the growth a few cycles later from 2.5e-05 to 4.8e-05, the most of 22 tried that pile up no residue. Over the last 20 of 200 more cycles the mean growth is 0.00042 with that haste, and 1.7e-05 without."}}, "r²SCAN+rVV10": {"outcomes": {"50 to 250 °C": "no growth of PtSi", "275 to 575 °C": "no growth of PtSi, with solid C favoured", "600 °C": "no growth of PtSi, with solid SiC favoured", "625 to 650 °C": "self-limited growth, with solid SiC favoured"}, "°C": [100, 150, 200, 250, 300, 350, 400], "Pt in a cycle": [0, 0, 0.0082, 0, 0, 0, 0], "Si in a cycle": [0, 0, 0, 0, 0, 0, 0], "Pt from the precursor alone, with no sink for its carbon": [0, 0, 0.006, 0, 0, 0, 0], "Pt from the precursor alone, if its residues can form solids, and its carbon graphite, with no barrier": [0, 0, 0.006, 0, 0, 0, 0], "still_changing_in_the_last_cycle": "200 and 575 °C", "where_the_layer_swings_from_cycle_to_cycle_so_that_the_last_ones'_mean_is_given": "600 to 650 °C", "C left in broken ligands by its first dose": [0.85, 9.7, 11, 11, 17, 23, 23], "at_400_°C_where_the_cycles_give_no_growth": {"left_on_each_nm2": {"Cl*": 5.1, "CH2CCHCHCHCHCC*": 2.9, "H*": 0.47}, "most_limiting_step": "The face is still slowly filling with C, of which the doses remove less than they bring."}}, "optB88-vdW": {"outcomes": {"50 to 200 °C": "no growth of PtSi", "225 to 400 °C": "no growth of PtSi, with solid C favoured", "425 to 475 °C": "no growth of PtSi, with solid SiC favoured", "500 to 525 °C": "no growth of PtSi, with solid C favoured", "550 to 575 °C": "self-limited growth, with solid C favoured", "600 °C": "self-limited growth, with solid SiC favoured", "625 to 650 °C": "self-limited growth"}, "°C": [100, 150, 200, 250, 300, 350, 400], "Pt in a cycle": [0, 0, 0, 0, 0, 0, 0], "Si in a cycle": [0, 0, 0, 0, 0, 0, 0], "Pt from the precursor alone, with no sink for its carbon": [0.012, 0, 0, 0.014, 0, 0, 0], "Pt from the precursor alone, if its residues can form solids, and its carbon graphite, with no barrier": [0.012, 0, 0, 0.014, 0, 0, 0], "still_changing_in_the_last_cycle": "250 °C", "where_the_layer_swings_from_cycle_to_cycle_so_that_the_last_ones'_mean_is_given": "550 to 600 °C", "C left in broken ligands by its first dose": [8.6, 10, 11, 11, 12, 19, 23], "at_400_°C_where_the_cycles_give_no_growth": {"left_on_each_nm2": {"Cl*": 4.3, "CH2CCHCHCHCHCC*": 2.9, "Si*": 1.4, "H*": 0.11}, "most_limiting_step": "None was found within a few cycles, but making CH2CHCC* + H* → CH2CHCCH* ten times faster both ways helps later. Over the last 20 of 200 more cycles the mean growth is 7.8e-05 with that haste, and 1.6e-05 without. No other step was followed so long."}}, "RPBE": {"outcomes": {"50 to 200 °C": "no growth of PtSi", "225 to 550 °C": "no growth of PtSi, with solid C favoured", "575 °C": "self-limited growth, with solid C favoured", "600 to 650 °C": "unlimited growth, with solid C favoured"}, "°C": [100, 150, 200, 250, 300, 350, 400], "Pt in a cycle": [0, 0, 0, 0, 0.0059, 0, 0], "Si in a cycle": [0, 0, 0, 0.008, 0.0079, 0, 0], "Pt from the precursor alone, with no sink for its carbon": [0, 0, 0.0071, 0, 0.008, 0, 0], "Pt from the precursor alone, if its residues can form solids, and its carbon graphite, with no barrier": [0, 0, 0.0071, 0, 0.008, 0, 0], "still_changing_in_the_last_cycle": "300 °C", "C left in broken ligands by its first dose": [0, 0, 0.035, 0.86, 4.3, 4.2, 4.2], "at_400_°C_where_the_cycles_give_no_growth": {"left_on_each_nm2": {"Cl*": 4.4, "CH2CCHCHCHCHCC*": 2.5, "Si*": 0.06}, "most_limiting_step": "Pt(CH3)2(cod)* → Pt(CH3)2* + cod*, in the dose and purge of Pt(CH3)2(cod). Its barrier on the bare face is 0.67 eV. Made ten times faster both ways, it raises the growth a few cycles later from 4.1e-05 to 0.00039, the most of 24 tried that pile up no residue. Over the last 20 of 200 more cycles the mean growth is 0.00039 with that haste, and 3.9e-05 without."}}, "rev-vdW-DF2, if every adsorbate crowds every other": {"50 to 375 °C": "no growth of PtSi", "400 to 600 °C": "no growth of PtSi, with solid C favoured", "625 °C": "self-limited growth, off the film's composition, with solid C favoured", "650 °C": "self-limited growth"}, "rev-vdW-DF2, if a metal atom can join or leave the film with one halogen, as at a kink": {"50 to 200 °C": "no growth of PtSi", "225 to 450 °C": "no growth of PtSi, with solid C favoured", "475 °C": "no growth of PtSi, with solid SiC favoured", "500 to 525 °C": "no growth of PtSi, with solid C favoured", "550 °C": "self-limited growth, with solid C favoured", "575 °C": "self-limited growth, with solid SiC favoured", "600 to 650 °C": "self-limited growth"}}, "one_simulated_cycle": {"about": "The mean of the last 36 of the 100 cycles, which swing, of rev-vdW-DF2's simulation at 550 °C, on each nm². Only the largest amounts are given.", "doses": [{"dose": "Pt(CH3)2(cod)", "gases_given_off_less_taken_up": {"H2(g)": 2.0, "CH3(g)": 0.71, "Pt(CH3)2(cod)(g)": -0.56, "C2H4(g)": 0.2, "C2H2(g)": 0.044, "HCl(g)": 0.028, "SiCl2(g)": 0.023}, "left_after_its_purge": {"Si*": 7.9, "CHCHCC*": 2.5, "CH2CCHCHCHCHCC*": 0.92, "Cl*": 0.65, "CCHCC*": 0.53}, "change_in_solids": {"PtSi(s)": 0.53}}, {"dose": "SiH2Cl2", "gases_given_off_less_taken_up": {"SiH2Cl2(g)": -49, "SiCl2(g)": 48, "H2(g)": 48, "C2H2(g)": 1.6, "HCl(g)": 1.1, "CH2CHCCH(g)": 0.27}, "left_after_its_purge": {"Si*": 8.5, "CHCHCC*": 2.6, "Cl*": 0.72, "CH2CCHCHCHCHCC*": 0.38, "CCHCC*": 0.34, "CH2CCHCH*": 0.079}, "change_in_solids": {}}]}, "simulated_window_up_to_400_°C": {"rev-vdW-DF2": "none", "r²SCAN+rVV10": "none", "optB88-vdW": "none", "RPBE": "none", "agreement": "No functional has one.", "rev-vdW-DF2, if every adsorbate crowds every other": "none", "rev-vdW-DF2, if a metal atom can join or leave the film with one halogen, as at a kink": "none"}}